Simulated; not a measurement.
{"formula": "RbNpH2Cl8", "space_group": "P-1", "property": "relaxed structure and formation energy", "method": {"name": "r²SCAN+rVV10", "program": "dft", "known_error": "On compounds of Pa to Cm in our tests, with or without rVV10, it missed over 50 measured formation enthalpies by 0.07 to 0.08 eV per atom and 147 volumes by 2.2% on average."}, "notes": ["A learned potential took the relaxation's first steps, and DFT finished it. No distortion of lower symmetry was looked for, except any that an order of spins or orbitals brings, so the crystal may be unstable against one.", "The values with spin–orbit coupling rest on a further run, with no atom moved and the spins started along c. All the others leave it out. With Pa to Cm we haven't tested the coupling's effect on the formation energy against measurement, and it can differ much between functionals and between programs.", "The hull is built from a list of measured and predicted phases of these elements, in the same method. Most of those were relaxed by a learned potential and then loosely by DFT, which in a few left the potential's cell as it was.", "In our tests the cohesive energies of Th to Cm missed by up to 1 eV per atom.", "A label such as Cl1 counts that element's sites, in the structure's order.", "The formation energy is relative to bcc Rb, α-Np, H₂ molecules and Cl₂ molecules.", "Our list of phases has no other structure of this formula, so none was compared.", "A partly filled 5f shell has several states in r²SCAN, and a calculation can end in one that is up to 0.1 eV per atom above the lowest, with another gap and another ranking of the magnetic orders.", "The moments on neptunium are the spins alone, without the orbital moment, which opposes the spin and is usually as large or larger. The real moments on neptunium, and their order, may be quite different, or they may vanish.", "Neptunium has no stable isotope, so this crystal is radioactive.", "Its gap is called direct or indirect in the zone of the magnetic cell, which is twice as large as the crystal's primitive cell and folds its bands. r²SCAN puts the filled 5f levels of neptunium too high and the empty ones too low, so the real gap may be much wider than r²SCAN's, as it was by 1.5 to 2 eV in our tests of three dioxides.", "With spin–orbit coupling a gap in r²SCAN+rVV10 is usually too narrow, so it needn't be nearer the real one than the gap without.", "r²SCAN+rVV10 can choose the wrong magnetic order, or give one to a crystal that really has none."], "caution": "Some of these results are doubtful; see the notes after them.", "structure": {"cell": {"a": 6.371, "b": 6.207, "c": 9.098, "alpha": 79.54, "beta": 74.58, "gamma": 78.13}, "sites": [["Rb", "1a", 0, 0, 0], ["Np", "1b", 0, 0, 0.5], ["H", "2i", 0.3025, 0.5309, 0.7309], ["Cl", "2i", 0.2554, 0.0871, 0.6416], ["Cl", "2i", 0.2447, 0.6322, 0.4692], ["Cl", "2i", 0.2277, 0.1618, 0.2459], ["Cl", "2i", 0.2946, 0.4824, 0.8769]], "relaxed_in": "r²SCAN+rVV10", "before_relaxation": {"source": "a calculated one from the Alexandria database", "space_group": "P-1", "cell": {"a": 6.912, "b": 7.104, "c": 9.316, "alpha": 81.17, "beta": 68.92, "gamma": 76.26}, "sites": [["Rb", "1a", 0, 0, 0], ["Np", "1b", 0, 0, 0.5], ["H", "2i", 0.2789, 0.5877, 0.7401], ["Cl", "2i", 0.2084, 0.129, 0.6227], ["Cl", "2i", 0.2255, 0.6652, 0.5125], ["Cl", "2i", 0.253, 0.074, 0.233], ["Cl", "2i", 0.2944, 0.5481, 0.878]]}}, "values": {"formation_energy_eV_per_atom": -1.54, "energy_above_hull_meV_per_atom": 24, "cohesive_energy_eV_per_atom": 3.28, "band_gap_eV": 1.1, "gap_is_direct": false, "least_direct_gap_eV": 1.11, "density_g_per_cm3": 3.0, "volume_Å3_per_atom": 28.03, "magnetic_order": "antiferromagnetic", "kind_of_order_is_decided_in_this_method": false, "net_moment_μB_per_formula_unit": 0.0, "formation_energy_with_spin_orbit_eV_per_atom": -1.55, "band_gap_with_spin_orbit_eV": 0.95, "dimensions_of_bonding": 2, "is_polar": false, "nearest_neighbours_Å": {"H–Cl": 1.3, "Np–Cl": 2.5, "Rb–Cl": 3.24}, "neighbours": {"Rb": "8 Cl at 3.24 to 3.70 Å", "Np": "6 Cl (2 at 2.50, 2 at 2.52 and 2 at 2.54 Å) [NpCl₆ octahedron]", "H": "1 Cl at 1.30 Å, facing 1 Cl at 2.46 Å (Cl–H···Cl 170°)", "Cl1 and Cl3": "1 Np at 2.52 to 2.54 Å and 1 Rb at 3.24 to 3.36 Å", "Cl2": "1 H at 2.46 Å (bonded to another atom) and 1 Np at 2.50 Å", "Cl4": "1 H at 1.30 Å and 2 Rb at 3.58 and 3.70 Å (Rb–Cl–Rb 117°)"}, "lowest_mixture_of_other_formulas": [{"formula": "Rb2NpCl6", "space_group": "P6_3mc", "share_of_atoms": 0.375, "formation_energy_eV_per_atom": -2.336, "structure_is_by_analogy": true}, {"formula": "HCl", "space_group": "Cmc2_1", "share_of_atoms": 0.333, "formation_energy_eV_per_atom": -0.632, "structure_is_from": "the Materials Project"}, {"formula": "NpCl6", "space_group": "P-3m1", "share_of_atoms": 0.292, "formation_energy_eV_per_atom": -1.637, "structure_is_by_analogy": true}], "energy_above_that_mixture_meV_per_atom": 24}, "notes_on_the_results": {"notes": ["The crystal's relaxation moved far from the starting structure.", "The strongest bonds, judged by their lengths, form layers, and the shortest contact between those is H–Cl at 3.06 Å. Between atoms other than H it is Cl–Cl at 3.47 Å.", "The magnetic order is undecided, since the lowest states are too close to rank with confidence.", "The runs that ranked the magnetic orders may have filled the f orbitals differently. Another order may be as low or lower, so the one that is given isn't established."]}, "run_times": {"relaxation_and_ground_state": ["The learned potential PET-OMat, first guess at the structure, which DFT may not use (12 atoms): 11 s on 4 vCPUs (AMD EPYC).", "r²SCAN+rVV10 single point, 19 runs (spin-polarised): from 19 s (24 atoms, 16 k-points, light settings) to 2.8 min (24 atoms, 40 k-points, light settings) on 16 vCPUs, summing to 24 min.", "r²SCAN+rVV10 single point (12 atoms, 32 k-points, light settings): 49 s on 4 vCPUs (Intel Xeon).", "r²SCAN+rVV10 relaxation, 5 runs (spin-polarised): from 3.9 min (24 atoms, 60 k-points, 2 steps) to 13 min (12 atoms, 24 k-points, 29 steps) on 16 vCPUs (Intel Xeon), summing to 36 min.", "r²SCAN+rVV10 relaxation, 2 runs (24 atoms, spin-polarised): 9.3 min (60 k-points, 6 steps) and 16 min (18 k-points, 13 steps) on 32 vCPUs (Intel Xeon).", "r²SCAN+rVV10 single point with band energies, 3 runs (24 atoms, spin-polarised): from 69 s (60 k-points, bands at 44 k-points) to 96 s (60 k-points, bands at 95 k-points) on 16 vCPUs, summing to 3.9 min.", "r²SCAN+rVV10+SOC single point with band energies, 2 runs (24 atoms, 12 k-points): 6.9 min (bands at 13 k-points) and 43 min (with a search for the band edges over many further k-points) on 16 vCPUs (Intel Xeon).", "Together these used 44 vCPU-hours."]}}